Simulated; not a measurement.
{"formula": "Sr2SiTe2S2", "space_group": "P2_1/m", "property": "spin–orbit splittings at the band edges", "method": {"name": "r²SCAN with spin–orbit coupling", "program": "dft", "known_error": "In our tests on 11 semiconductors with no atom heavier than tellurium, r²SCAN's split-off energies were typically 5% under the measured ones (in Carrier and Wei, arXiv:cond-mat/0403409), while its gaps are usually too narrow, and its spin splittings have had only one test against measurement (Sakano et al., arXiv:1205.3005)."}, "notes": ["The bands, and so the gap, were made self-consistent with spin–orbit coupling, with no atom moved.", "The crystal has an inversion, which with time reversal keeps every level twofold, so no band's spins are split.", "Coordinates of k are in the reciprocal axes of the conventional cell.", "The remaining notes are on the crystal's structure and ground state.", "The gap in r²SCAN+rVV10 is typically 20 to 30% too narrow, by our tests."], "structure": {"cell": {"a": 7.127, "b": 6.79, "c": 8.57, "beta": 107.42}, "sites": [["Sr", "2e", 0.2045, 0.25, 0.05], ["Sr", "2e", 0.217, 0.25, 0.5551], ["Si", "2e", 0.7834, 0.25, 0.6945], ["Te", "2e", 0.6057, 0.25, 0.9052], ["Te", "2e", 0.6044, 0.25, 0.3969], ["S", "4f", 0.0197, 0.5058, 0.2555]], "relaxed_in": "r²SCAN+rVV10", "starting_structure": "a guess, made by putting other elements into another crystal's structure, and relaxing or resizing it with learned potentials"}, "values": {"r²SCAN_gap_without_the_coupling_eV": 1.36, "r²SCAN_gap_with_the_coupling_eV": 1.28, "valence_top_at": "Γ", "conduction_bottom_at": "zone-boundary point k = (0.5, 0, 0)", "valence_spin_splitting_meV": 0, "valence_spin_splitting_coefficient_α_eV_Å": 0, "conduction_spin_splitting_meV": 0, "conduction_spin_splitting_coefficient_α_eV_Å": 0}, "ground_state": {"method": "r²SCAN+rVV10", "program": "dft", "energy_above_hull_meV_per_atom": 0, "magnetic_order": "none"}, "notes_on_the_results": {"notes": ["Without the coupling, neither edge is a threefold level that lies clear of the other bands, so no split-off energy is given."]}, "run_times": {"this_property": ["r²SCAN single point, 2 runs (14 atoms): 11 s (24 k-points) and 23 s (96 k-points) on 4 vCPUs (AMD EPYC).", "r²SCAN single point with band energies (14 atoms, 24 k-points, bands at 81 k-points): 16 s on 16 vCPUs (AMD EPYC).", "r²SCAN single point with band energies, 2 runs (14 atoms, 24 k-points): 16 s (bands at 22 k-points) and 17 s (bands at 31 k-points) on 4 vCPUs (AMD EPYC).", "r²SCAN+SOC single point with band energies (14 atoms, 24 k-points, with a search for the band edges over many further k-points): 17 s on 16 vCPUs (AMD EPYC).", "Together these used 13 vCPU-minutes."]}}